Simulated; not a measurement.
{"formula": "(NH4)2SnF6", "space_group": "P-3m1", "property": "Mössbauer parameters", "of": {"nucleus": "119Sn"}, "method": {"name": "r²SCAN+rVV10", "program": "dft", "known_error": "In our tests its isomer shifts missed 27 measured ones by 0.12 mm/s on average, and its splittings were typically a quarter off, and too large for tin(II)."}, "notes": ["The parameters are for atoms at rest. Velocities are for the γ ray of 23.87 keV. The splitting has the sign of eQVzz, for the excited level's tabulated quadrupole moment Q of −132 mb (Stone, IAEA, INDC(NDS)-0833, 2021).", "The isomer shift is against CaSnO₃ or SnO₂, from the density at the nucleus by a straight line that is fitted to the measured shifts of 27 sites. How well it ranks similar crystals hasn't been tested.", "Spin–orbit coupling is left out, which can move the gradients at and beside Sn. In our tests it moved some heavy elements' by next to nothing, and Bi's in Bi₂Se₃ by over half.", "The remaining notes are on the crystal's structure and ground state.", "In a crystal of molecules, the gap in r²SCAN+rVV10 was typically 35 to 45% narrower than by G₀W₀ in our tests."], "values": {"sites": {"Sn": {"isomer_shift_mm_per_s": -0.25, "quadrupole_splitting_mm_per_s": -0.15, "Vzz_1e21_V_per_m2": 1.81, "asymmetry": 0, "Vzz_axis": "along c"}}}, "structure": {"cell": {"a": 5.974, "c": 4.67}, "sites": [["N", "2d", "1/3", "2/3", 0.3037], ["H", "2d", "1/3", "2/3", 0.0847], ["H", "6i", 0.2409, 0.7591, 0.3816], ["Sn", "1a", 0, 0, 0], ["F", "6i", 0.1579, 0.8421, 0.7634]], "relaxed_in": "r²SCAN+rVV10", "starting_structure": "a calculated one from the Materials Project"}, "ground_state": {"method": "r²SCAN+rVV10", "program": "dft", "energy_above_hull_meV_per_atom": 0, "magnetic_order": "none"}, "notes_on_the_results": {"notes": ["By Löwdin's projections, Sn's valence shell holds 0.73 s and 1.24 p electrons, of which the p orbital along the axis of Vzz holds 0.41 electrons, and the two across it 0.41 each on average. These counts move charge from anions to cations, so they compare only between sites with like neighbours, and to about 0.03 electron. In our tests an imbalance of under 0.2 electron followed the gradient poorly. In a few test crystals an s electron was worth about +3.6 mm/s of shift, and a p electron −0.4."]}, "run_times": {"this_property": ["r²SCAN+rVV10 single point with electric field gradients (17 atoms, 384 k-points): 15 s on 4 vCPUs (Intel Xeon).", "r²SCAN+rVV10 single point (17 atoms, 384 k-points): 14 s on 4 vCPUs (Intel Xeon).", "Together these used 1.9 vCPU-minutes."]}}